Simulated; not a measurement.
{"formula": "Ca3(BO3)2", "space_group": "R-3c", "property": "large polarons", "method": {"name": "r²SCAN, by Fröhlich's model and Feynman's solution of it, from the band masses, the Born charges and the vibrations at Γ", "program": "dft", "known_error": "In our tests on six simple semiconductors and halides, the electrons' coupling lay within 20% of the value that follows from measurements in five (listed by Devreese, arXiv:cond-mat/0004497) and was half of it in CuCl (whose measured phonon we took from memory), and holes, edges of d or f bands and compounds of Pb, Bi or Po weren't tested."}, "notes": ["Masses are in electron masses, at the polar phonons' energy from each band edge, and α is the Fröhlich coupling. The model leaves out short-range forces, which can trap a carrier whatever its α.", "Here k is in the reciprocal vectors of the cell that is given.", "The remaining notes are on the crystal's structure and ground state.", "The gap in r²SCAN is typically 20 to 30% too narrow, by our tests."], "caution": "The crystal's structure or ground state is in some doubt; see the notes after the results.", "values": {"electron_frohlich_coupling": 2.6, "electron_polaron_binding_meV": 170, "electron_polaron_mass_m_e": 0.93, "hole_frohlich_coupling": 5.43, "hole_polaron_binding_meV": 352, "hole_polaron_mass_m_e": null, "mean_longitudinal_polar_phonon_meV": 62}, "structure": {"cell": {"a": 8.624, "c": 11.773}, "sites": [["Ca", "18e", 0.3586, 0, 0.25], ["B", "12c", 0, 0, 0.1174], ["O", "36f", 0.0129, 0.1663, 0.385]], "relaxed_in": "r²SCAN", "starting_structure": "a measured one from the Crystallography Open Database"}, "ground_state": {"method": "r²SCAN", "program": "dft", "energy_above_hull_meV_per_atom": 0, "magnetic_order": "none"}, "notes_on_the_results": {"notes": ["ε∞ is 3.01 and ε₀ is 10.2, and 1/ε∞ − 1/ε₀, as a mean over directions, is 0.233. The longitudinal polar modes that screen most lie between 31 and 168 meV. One mean stands for them only roughly.", "Electrons, at Γ: the conductivity mass is 0.53, and α uses ⟨√m⟩² = 0.54. Summed over the polar modes, α is 2.60, and with a mean phonon of 63 meV the length √(ħ/2mω) is 10.6 Å. The polaron is bound by 170 meV, and its mass is 0.93.", "Holes, at a point near k = (0, 0, 0.75): the conductivity mass is 1.8, and α uses ⟨√m⟩² = 2.1. Summed over the polar modes, α is 5.43, and with a mean phonon of 60 meV the length √(ħ/2mω) is 5.5 Å. The polaron is bound by 352 meV, and its mass is 18. With the band's anisotropy, the coupling is taken to add to the polaron's mass as α = 6.52 would in a round band. By direction and band, the masses run from about 1.2 to 8.2 or more, so one mass stands for them only roughly. The polaron's mass counts as no value, since at so strong a coupling it rises steeply with any error in α, and the carrier may trap itself. At Γ the valence bands are within 0.02 eV of this edge, which a parabola with that conductivity mass wouldn't be, so the holes' values are rough.", "The remaining notes are on the crystal's structure and ground state.", "Learned potentials relaxed some other structures of this formula and put them higher, and DFT didn't calculate them, so one may still be lower."]}, "run_times": {"this_property": ["r²SCAN DFPT Γ-point phonons, permittivity and Born charges with their ground state (22 atoms, 50 k-points, 50-point k-mesh for the density and further k-points of its own for the field's response): 35 s on 16 vCPUs (AMD EPYC).", "r²SCAN single point with band energies, 2 runs (22 atoms, 50 k-points): 7 s (bands at 56 k-points) and 9 s (bands at 70 k-points) on 16 vCPUs.", "Together these used 14 vCPU-minutes."]}}